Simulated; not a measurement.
{"formula": "Ba2LuFeO6", "space_group": "Fm-3m", "property": "effective masses", "method": {"name": "r²SCAN+U without spin–orbit coupling or phonons, as the bare bands' conductivity masses, averaged over each edge's carriers at 300 K", "program": "The DFT code and BoltzTraP2 26.3.1", "known_error": "We have no test on magnets, whose masses depend strongly on the functional and the U."}, "notes": ["The distance to the next band is the least at one k-point, among the states within 0.1 eV of the edge.", "The masses are averaged over magnetic domains.", "r²SCAN puts lutetium's filled 4f level too high, so it may form the valence top here or mix into it, where a real crystal's doesn't.", "The moments are held in their order, which a real crystal may have lost at 300 K. Another order, even of nearly the same energy, can halve or double a heavy mass.", "These masses can depend strongly on the U, and with the same U two codes differed by a quarter in one of our tests. Real carriers in such a crystal may hop as small polarons, which are left out.", "The remaining notes are on the crystal's structure and ground state.", "In our tests on oxides, the gap in r²SCAN with a U missed measured ones by 0.5 eV on average, and was about as often too wide as too narrow.", "r²SCAN+U can choose the wrong magnetic order, or give one to a crystal that really has none."], "caution": "Some of these results are doubtful; see the notes after them.", "values": {"electron_mass_mₑ": 1.7, "electron_density_of_states_mass_mₑ": 4.3, "effective_density_of_conduction_states_at_300_K_per_cm3": 2.2e+20, "distance_to_the_next_conduction_band_of_its_spin_eV": 0.05, "hole_mass_mₑ": 2.9, "hole_density_of_states_mass_mₑ": 7.8, "effective_density_of_valence_states_at_300_K_per_cm3": 5.5e+20, "distance_to_the_next_valence_band_of_its_spin_eV": 0.0}, "structure": {"cell": {"a": 8.135}, "sites": [["Ba", "8c", 0.25, 0.25, 0.25], ["Lu", "4a", 0, 0, 0], ["Fe", "4b", 0.5, 0.5, 0.5], ["O", "24e", 0.2679, 0, 0]], "relaxed_in": "r²SCAN+U (U = 2.5 eV on Fe)", "starting_structure": "a calculated one from the Alexandria database"}, "ground_state": {"method": "r²SCAN+U", "program": "dft", "energy_above_hull_meV_per_atom": 6, "magnetic_order": "antiferromagnetic"}, "notes_on_the_results": {"notes": ["The gap of these bands, 1.18 eV, is well under HSE06's, 2.26, but HSE06 can overstate the gaps of such compounds, so either may be the nearer.", "The magnetic cell is twice as large as the crystal's primitive cell. That folds the bands, so the next band can be the same one, brought from another wavevector."]}, "run_times": {"this_property": ["r²SCAN+U single point with band energies, 6 runs (20 atoms, 256 k-points, spin-polarised): from 20 s (bands at 28 k-points) to 80 s (bands at 320 k-points) on 16 vCPUs, summing to 5.0 min.", "BoltzTraP2, band interpolation and Boltzmann transport (20 atoms, 22 bands, 487 irreducible k-points): 23 s on 4 vCPUs (AMD EPYC).", "Together these used 81 vCPU-minutes."]}}